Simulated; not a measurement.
{"formula": "Rb2Li2PaSe4", "space_group": "C2/m", "property": "refractive index and optical absorption", "method": {"name": "r²SCAN+rVV10 by independent particles, moved to HSE06's gap, without excitons, local fields, phonons or spin–orbit coupling", "program": "dft", "known_error": "We have no test on magnets, and in our tests on 54 other crystals with direct gaps over 1.2 eV, it missed the refractive index measured below the gap by 3% on average."}, "notes": ["Spin–orbit coupling, which is left out, splits a partly filled f shell, and may change the gap and this spectrum markedly.", "The onsets share the error of HSE06's gap. We have no test on such magnets, and in our tests on four magnetic dioxides of actinides HSE06 missed the measured gap by 0.3 eV on average.", "The remaining notes are on the crystal's structure and ground state.", "Few compounds of Pa have been made, so a missing competing phase is likelier than usual.", "A partly filled 5f shell has several states in r²SCAN, and a calculation can end in one that is up to 0.1 eV per atom above the lowest, with another gap and another ranking of the magnetic orders.", "r²SCAN puts the filled 5f levels of protactinium too high and the empty ones too low, so the real gap may be much wider than r²SCAN's.", "With spin–orbit coupling a gap in r²SCAN+rVV10 is usually too narrow, so it needn't be nearer the real one than the gap without.", "r²SCAN+rVV10 can choose the wrong magnetic order, or give one to a crystal that really has none."], "caution": "Some of these results are doubtful; see the notes after them.", "structure": {"cell": {"a": 15.538, "b": 4.29, "c": 7.916, "beta": 109.75}, "sites": [["Rb", "4i", 0.1383, 0, 0.5637], ["Li", "4i", 0.3179, 0, 0.0118], ["Pa", "2a", 0, 0, 0], ["Se", "4i", 0.1946, 0, 0.1663], ["Se", "4i", 0.4828, 0, 0.2325]], "relaxed_in": "r²SCAN+rVV10", "starting_structure": "a calculated one from the Alexandria database"}, "values": {"refractive_index_at_long_wavelengths": 2.09, "electronic_permittivity": 4.38, "refractive_index_at_589_nm": 2.18, "refractive_index_at_589_nm_by_polarisation": {"at 4° from c": 2.11, "nearly perpendicular to the bc plane": 2.2, "along b": 2.22}, "birefringence_at_long_wavelengths": 0.087, "birefringence_at_589_nm": 0.105, "abbe_number": null, "onset_of_direct_absorption_at_1_per_μm_eV": 2.67, "onset_above_band_gap_eV": 0.4, "onset_of_direct_absorption_at_10_per_μm_eV": 4.47, "direct_absorption_at_589_nm_per_μm": 0, "efficiency_of_an_ideal_solar_cell_0.5_μm_thick_by_direct_absorption_percent": 5.6}, "ground_state": {"method": "r²SCAN+rVV10", "program": "dft", "energy_above_hull_meV_per_atom": 0, "magnetic_order": "antiferromagnetic"}, "notes_on_the_results": {"notes": ["Every transition is moved up by 1.40 eV, which makes the least direct gap 2.27 eV, as in HSE06. That is also its band gap.", "The transition across r²SCAN+rVV10's least direct gap is forbidden or nearly so: its Kane energy 2|p|²/m is under 0.01 eV. No transition at that point up to 3.0 eV higher has a mean Kane energy of 1 eV.", "Direct absorption that is under 1 per μm, but can still matter in a thick piece, begins at the least direct gap of 2.27 eV.", "Some polarisation reaches 1 per μm at 2.59 eV, and each has done so by 3.22 eV. But they don't all reach it at once until 4.17 eV.", "Up to 9 eV, the mean ε₂, smoothed by 0.1 eV, has peaks of 0.25 at 3.6 eV, 5.6 at 6.1 eV and 6.4 at 8.1 eV.", "The mean index rises by 0.0754 from 656 to 486 nm, for an Abbe number of 15.6, which doesn't count, since the crystal absorbs at or near those wavelengths.", "Sunlight (AM1.5G) offers 9.5 mA/cm² above the band gap of 2.27 eV, of which a film 500 nm thick on a mirror, with no reflection at its front, absorbs 3.2. With only the radiative loss of a perfect absorber with that gap, a film's efficiency would be 5.6%. That is as uncertain as the absorption near the edge.", "The shift exceeds the gap that it corrects, so the strength of the absorption near the edge is uncertain. Where that absorption is strong, the index is uncertain too, even at long wavelengths. In a magnet one shift for all transitions is crude, and those within an ion's own shell, which colour many such crystals, are missing. With Pa, spin–orbit coupling could lower the edge by anything from almost nothing to about 1.2 eV, and no value from this spectrum is corrected for that. If p, d or f levels of Pa form a band edge, spin–orbit coupling mixes them, which can brighten a weak or forbidden transition, though not one that parity forbids, and can shrink the spread between polarisations. r²SCAN+rVV10 misplaces the f levels of Pa, so the transitions from or to them are unreliable.", "The remaining notes are on the crystal's structure and ground state.", "The ground state's moments on protactinium are the spins alone, without the orbital moments that spin–orbit coupling brings. The real moments on protactinium, and their order, may be quite different, or they may vanish."]}, "run_times": {"this_property": ["HSE06 single point with band energies, 2 runs (18 atoms, 18 k-points, bands at 7 k-points, spin-polarised): 16 to 21 min each on 16 vCPUs (Intel Xeon).", "PBEsol+U single point, 2 runs (18 atoms, 8 k-points, spin-polarised): 25 s to 3.9 min each on 4 vCPUs (Intel Xeon).", "PBEsol+U search for the lowest filling of the orbitals (18 atoms, 8 k-points, spin-polarised, light settings): 5.7 min on 4 vCPUs (Intel Xeon).", "r²SCAN+rVV10 single point with independent-particle optics, 2 runs (18 atoms, 80 k-points, spin-polarised): 99 s (1 k-point for the optics, 52 empty bands) and 29 min (113 empty bands, k·p interpolation between the k-points) on 16 vCPUs.", "Together these used 18 vCPU-hours."]}}